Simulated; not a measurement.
{"formula": "Y3Ir2PdIn2Sn", "space_group": "Amm2", "property": "optical response and colour of a metal", "method": {"name": "r²SCAN", "program": "dft", "known_error": "In our tests on 21 metals, its reflectance near 633 nm missed the measured one by 4 percentage points in the median, but by 19 to 28 in copper, TiN and AuAl₂, and in an earlier test by 38 in VN."}, "notes": ["The spectrum is that of independent particles, without local fields or spin–orbit coupling. The free electrons' damping isn't calculated, but taken as 0.1 eV. The transitions between bands are smeared by 0.1 eV, and their lifetimes, which would smooth peaks and dips, are left out.", "A reflectance is a flat surface's at normal incidence, and the colour is that of its mirror reflection in daylight. They and ε are means over polarisations. The film is free-standing and has that mean ε, and the sunlight is AM1.5G. The sphere is far smaller than the wavelength, and a value for a range is a mean over photon energy.", "The lowest plasmon is taken as the first energy at which ε₁ rises through zero with an ε₂ under 2, or under 5 if that zero is sharp. The strongest peak of energy loss can lie far higher. Over 8 eV ε₁ often grazes zero, so the plasmon can be many eV wide, and another zero could have counted. Its energy hasn't been tested against measurement."], "structure": {"cell": {"a": 3.872, "b": 13.085, "c": 7.558}, "sites": [["Y", "2a", 0, 0, 0], ["Y", "4d", 0, 0.206, 0.3831], ["Ir", "4e", 0.5, 0.1646, 0.0916], ["Pd", "2a", 0, 0, 0.585], ["In", "4e", 0.5, 0.1303, 0.719], ["Sn", "2b", 0.5, 0, 0.3298]], "relaxed_in": "r²SCAN", "starting_structure": "a calculated one from the Open Quantum Materials Database"}, "values": {"unscreened_plasma_energy_of_free_electrons_eV": 3.79, "least_unscreened_plasma_energy_over_polarisations_eV": 3.04, "polarisation_of_plasmon_and_onset": "along a", "lowest_plasmon_eV": 14.26, "interband_onset_eV": null, "reflectance_percent": {"450 nm": 49, "550 nm": 49, "633 nm": 49, "650 nm": 50}, "permittivity_at_633_nm": {"ε1": 0.66, "ε2": 16}, "interband_ε2": {"0.5 eV": 42, "0.75 eV": 29, "1 eV": 32, "1.25 eV": 23, "1.5 eV": 22, "2 eV": 15, "3 eV": 14, "5 eV": 7.3}, "colour_CIELAB": {"L*": 75, "a*": 0, "b*": 0, "C*": 0}, "sunlight_absorbed_by_an_opaque_piece_percent": 44, "daylight_through_a_10_nm_film_percent": 27, "width_of_hyperbolic_range_eV": 0.0, "absorption_of_a_small_sphere_in_water_um2_per_um3": {"400 to 700 nm": 16, "700 to 1350 nm": 6.1}, "mean_interband_ε2_from_800_to_2500_nm": 28}, "ground_state": {"method": "r²SCAN", "program": "dft", "energy_above_hull_meV_per_atom": 8, "magnetic_order": "none"}, "notes_on_the_results": {"notes": ["The free electrons' plasma energy is 3.79 eV (4.9 along a, 3.1 along b and 3.0 along c). The plasmon is given for light polarised along a, where the crystal conducts best. That polarisation's ε₁ first rises through zero at 1.98 eV, but with an ε₂ of 15 that is too damped to count as a plasmon. The lowest zero that is sharp, or has little loss, is the plasmon at 14.26 eV.", "For light polarised along a, the ε₂ of the transitions between bands is already over 1 at 0.3 eV, the lowest energy that is looked at, so no onset is given. A clear window, in which it stays under 1 just above the plasmon, is looked for only where the plasmon lies under 5 eV.", "At 633 nm, by axis, ε is −0.34 + 15i along a, 3.2 + 14i along b and −0.85 + 18i along c. Depending on the polarisation, it reflects 50% along a, 44% along b and 53% along c, a contrast of 8 points by the unrounded values.", "The absorption of a small sphere of it in water has no strong, clear peak between 0.5 and 5 eV, but rises to 69 μm² per μm³ by 5 eV. The sphere's plasmon needs ε₁ near −3.5 and a small ε₂.", "From 2.58 eV to 3.25 eV, ε₁ is negative for one polarisation and positive for another, and that is the widest of several such stretches. But to count as hyperbolic it has to be larger in size than ε₂ in both, and no such range is 0.05 eV wide. Within that stretch it comes nearest at 2.80 eV, where ε is −0.05 + 14i along a, 2.0 + 15i along b and −1.7 + 15i along c."]}, "run_times": {"this_property": ["r²SCAN single point with independent-particle optics (9 atoms, 360 k-points, 90-point k-mesh for the optics, 150 bands, k·p interpolation between the k-points): 2.3 min on 4 vCPUs (AMD EPYC)."]}}